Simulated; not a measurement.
{"formula": "Hg4SeS3", "space_group": "Pmn2_1", "property": "Bader charges", "method": {"name": "r²SCAN+rVV10, with Bader's analysis of the density", "program": "our DFT code", "known_error": "In our tests on over 100 crystals, our DFT code's and VASP's mean charges of an element differed by 0.01 e in the median, and by about 0.3 e at most, in perchlorates, where our DFT code's match a calculation with all the electrons."}, "notes": ["A Bader charge is not an oxidation state: in a salt it's usually smaller, and in an alloy it also counts how the atoms share the space.", "Our own script averages the atoms' charges, and gives any maximum of the density on a bond between two like atoms of a non-metal or metalloid to those atoms.", "Electrons between the atoms, as in an electride, count as an atom's unless the density has a maximum there.", "The values leave out spin–orbit coupling."], "caution": "The crystal's structure or ground state is in some doubt; see the notes after the results.", "values": {"mean_charges_e": {"Hg": 0.56, "Se": -0.45, "S": -0.59}, "mean_basin_volumes_Å3": {"Hg": 25.7, "Se": 30.2, "S": 26.2}}, "structure": {"cell": {"a": 8.417, "b": 7.297, "c": 6.884}, "sites": [["Hg", "2a", 0, 0.1611, 0], ["Hg", "2a", 0, 0.8212, 0.4847], ["Hg", "4b", 0.2442, 0.6625, 0.9818], ["Se", "2a", 0, 0.1648, 0.6124], ["S", "2a", 0, 0.8288, 0.1124], ["S", "4b", 0.2486, 0.3342, 0.1105]], "relaxed_in": "r²SCAN+rVV10", "starting_structure": "a calculated one from the Alexandria database"}, "ground_state": {"method": "r²SCAN+rVV10", "program": "our DFT code", "energy_above_hull_meV_per_atom": 42, "magnetic_order": "none"}, "notes_on_the_results": {"notes": ["The remaining notes are on the crystal's structure and ground state.", "The ground state's bands, in r²SCAN+rVV10, touch or overlap only slightly, and that functional can close a real gap."]}, "run_times": {"this_property": ["Our DFT code, r²SCAN+rVV10 single point with Bader charges (16 atoms, 200 k-points): 29 s on 16 vCPUs (AMD EPYC)."]}}